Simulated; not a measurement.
{"formula": "HfZrTiPd4As4", "space_group": "Pm", "property": "relaxed structure and formation energy", "method": {"name": "r²SCAN", "program": "dft", "known_error": "On compounds other than oxides and halides in our tests, it missed measured formation enthalpies by 0.06 eV per atom and volumes by 1.6% on average. Its competing phases and elements may have used any of our builds. Put on one zero, their energies agreed within 0.13 meV per atom in nine of ten, but about one magnetic run in fifty ended in another state."}, "notes": ["A learned potential took the relaxation's first steps, and DFT finished it. No distortion of lower symmetry was looked for, except any that an order of spins or orbitals brings, so the crystal may be unstable against one.", "The values with spin–orbit coupling rest on a further run, with no atom moved. All the others leave it out.", "The hull is built from a list of measured and predicted phases of these elements, in the same method. Most of those were relaxed by a learned potential and then loosely by DFT, which in a few left the potential's cell as it was.", "In our tests the cohesive energies of 22 transition metals missed by 0.4 eV per atom on average, and a compound carries its elements' errors in proportion.", "The states at the Fermi level are averaged over about 0.1 eV.", "A label such as Pd1 counts that element's sites, in the structure's order.", "Our list of phases has no other structure of this formula, so none was compared."], "values": {"formation_energy_eV_per_atom": -0.84, "energy_above_hull_meV_per_atom": 13, "cohesive_energy_eV_per_atom": 4.9, "band_gap_eV": 0.0, "states_at_fermi_level_per_eV_per_atom": 0.14, "unenhanced_sommerfeld_coefficient_mJ_per_K2_per_mol_of_atoms": 0.33, "density_g_per_cm3": 8.91, "volume_Å3_per_atom": 17.67, "magnetic_order": "none", "formation_energy_with_spin_orbit_eV_per_atom": -0.837, "band_gap_with_spin_orbit_eV": 0.0, "states_at_fermi_level_with_spin_orbit_per_eV_per_atom": 0.14, "dimensions_of_bonding": 3, "is_polar": true, "nearest_neighbours_Å": {"Pd–As": 2.45, "Zr–As": 2.65, "Ti–As": 2.69, "Hf–As": 2.71}, "neighbours": {"Hf": "5 As (2 at 2.71, 1 at 2.75 and 2 at 2.88 Å), 6 Pd at 2.90 to 3.16 Å and 2 Ti at 3.50 Å", "Zr": "5 As (1 at 2.65, 2 at 2.71 and 2 at 2.86 Å), 6 Pd (1 at 2.99, 4 at 3.03 and 1 at 3.24 Å) and 2 Ti at 3.37 and 3.48 Å", "Ti": "5 As (1 at 2.69, 2 at 2.70 and 2 at 2.78 Å), 6 Pd at 2.94 to 3.18 Å, 2 Zr at 3.37 and 3.48 Å and 2 Hf at 3.50 Å", "Pd1 and Pd2": "4 As at 2.48 to 2.75 Å, 2 Pd at 2.79 to 2.90 Å, 1 Hf at 2.90 to 3.16 Å, 2 Ti at 2.97 to 3.01 Å and 2 Zr at 3.03 Å [PdAs₄ tetrahedron, uneven bonds, angles 93 to 117°]", "Pd3": "4 As (1 at 2.45, 2 at 2.53 and 1 at 2.70 Å), 2 Pd at 2.90 Å, 1 Zr at 2.99 Å, 2 Hf at 3.00 Å and 1 Ti at 3.18 Å [PdAs₄ tetrahedron, angles 91 to 120°]", "Pd4": "4 As (1 at 2.52, 2 at 2.55 and 1 at 2.72 Å), 2 Pd at 2.79 Å, 2 Hf at 2.93 Å, 1 Ti at 2.94 Å and 1 Zr at 3.24 Å [PdAs₄ tetrahedron, angles 96 to 117°]", "As1": "4 Pd (1 at 2.48, 2 at 2.53 and 1 at 2.75 Å), 2 Ti at 2.70 Å, 1 Hf at 2.75 Å and 2 Zr at 2.86 Å", "As2": "4 Pd (1 at 2.51, 2 at 2.55 and 1 at 2.62 Å), 2 Zr at 2.71 Å and 2 Ti at 2.78 Å", "As3": "4 Pd (1 at 2.45, 2 at 2.56 and 1 at 2.72 Å), 1 Zr at 2.65 Å and 2 Hf at 2.88 Å", "As4": "4 Pd (2 at 2.48, 1 at 2.52 and 1 at 2.70 Å), 1 Ti at 2.69 Å and 2 Hf at 2.71 Å"}, "shortest_distances_of_other_pairs_Å": {"Hf–Hf": 3.89, "Zr–Zr": 3.89, "Ti–Ti": 3.89}, "lowest_mixture_of_other_formulas": [{"formula": "Zr3Pd4As4", "space_group": "Pm", "share_of_atoms": 0.333, "formation_energy_eV_per_atom": -0.934, "structure_is_from": "OQMD"}, {"formula": "Hf3Pd4As4", "space_group": "Pm", "share_of_atoms": 0.232, "formation_energy_eV_per_atom": -0.847, "structure_is_from": "OQMD"}, {"formula": "HfPd5As", "space_group": "P4/mmm", "share_of_atoms": 0.194, "formation_energy_eV_per_atom": -0.684, "structure_is_from": "Alexandria"}, {"formula": "TiAs", "space_group": "P6_3/mmc", "share_of_atoms": 0.182, "formation_energy_eV_per_atom": -1.06, "structure_is_from": "the Materials Project"}, {"formula": "PdAs2", "space_group": "Pa-3", "share_of_atoms": 0.059, "formation_energy_eV_per_atom": -0.345, "structure_is_from": "the Materials Project"}], "energy_above_that_mixture_meV_per_atom": 13}, "structure": {"cell": {"a": 6.537, "b": 3.887, "c": 7.651, "beta": 90.18}, "sites": [["Hf", "1a", 0, 0, 0], ["Zr", "1b", 0.4291, 0.5, 0.4931], ["Ti", "1b", 0.9204, 0.5, 0.6256], ["Pd", "1a", 0.1033, 0, 0.3692], ["Pd", "1a", 0.6119, 0, 0.7536], ["Pd", "1b", 0.3144, 0.5, 0.8713], ["Pd", "1b", 0.8322, 0.5, 0.2484], ["As", "1a", 0.1984, 0, 0.6835], ["As", "1a", 0.7109, 0, 0.4367], ["As", "1b", 0.2419, 0.5, 0.1859], ["As", "1b", 0.7209, 0.5, 0.9323]], "relaxed_in": "r²SCAN", "before_relaxation": {"source": "a calculated one from the Open Quantum Materials Database", "space_group": "Pm", "cell": {"a": 6.525, "b": 3.92, "c": 7.7, "beta": 90.23}, "sites": [["Hf", "1a", 0, 0, 0], ["Zr", "1b", 0.4297, 0.5, 0.4958], ["Ti", "1b", 0.9217, 0.5, 0.6268], ["Pd", "1a", 0.1041, 0, 0.369], ["Pd", "1a", 0.6153, 0, 0.7541], ["Pd", "1b", 0.314, 0.5, 0.8731], ["Pd", "1b", 0.8296, 0.5, 0.2479], ["As", "1a", 0.1991, 0, 0.6838], ["As", "1a", 0.7119, 0, 0.4361], ["As", "1b", 0.2437, 0.5, 0.1874], ["As", "1b", 0.7196, 0.5, 0.9328]]}}, "notes_on_the_results": {"notes": ["Through its 5 As, Hf shares edges with 2 Hf, 2 Ti and 6 Pd, and corners with 4 Zr and 8 Pd. Through its 5 As, Zr shares edges with 2 Zr, 2 Ti and 6 Pd, and corners with 4 Hf, 4 Ti and 8 Pd. Through its 5 As, Ti shares edges with 2 Hf, 2 Zr, 2 Ti and 6 Pd, and corners with 4 Zr and 8 Pd. Through its 4 As, each Pd shares edges with 1 to 2 Hf, 1 to 2 Zr, 1 to 2 Ti and 2 Pd, and corners with 0 to 3 Hf, 0 to 3 Zr, 0 to 3 Ti and 8 Pd (Pd–As–Pd 99 to 129°).", "The formation energy is relative to hcp Hf, ω-Zr (lower in r²SCAN than its usual form), ω-Ti (lower in r²SCAN than its usual form), fcc Pd (ferromagnetic in r²SCAN, unlike the real metal; the moments lower that metal by about 10 meV per Pd atom) and black As (not its usual form).", "No lower state came from starting with parallel or opposed spins.", "It has no gap, as the valence and conduction bands overlap, by at least 0.38 eV.", "With spin–orbit coupling it has no gap, as the valence and conduction bands overlap by at least 0.36 eV. Without it there is none, as they overlap by at least 0.38 eV. The two overlaps come from different k-points, so a change in them needn't all be the coupling's."]}, "run_times": {"relaxation_and_ground_state": ["The learned potential PET-MAD, first guess at the structure, which DFT may not use (11 atoms): 15 s on 4 vCPUs (AMD EPYC).", "r²SCAN single point, 5 runs (11 atoms): from 22 s (168 k-points, light settings) to 30 s (54 k-points, spin-polarised) on 4 vCPUs (AMD EPYC), summing to 2.0 min.", "r²SCAN single point, 8 runs: from 10 s (11 atoms, 168 k-points, spin-polarised, light settings) to 39 s (22 atoms, 90 k-points, spin-polarised, light settings) on 16 vCPUs (AMD EPYC), summing to 3.3 min.", "r²SCAN relaxation (11 atoms, 192 k-points, 5 steps): 15 s on 16 vCPUs (Intel Xeon).", "r²SCAN single point with band energies, 3 runs (11 atoms, 216 k-points): from 17 s (bands at 26 k-points) to 63 s (bands at 1,047 k-points) on 16 vCPUs (AMD EPYC), summing to 2.0 min.", "r²SCAN single point with density of states (11 atoms, 96 k-points, 768-point k-mesh for the density of states): 23 s on 16 vCPUs (AMD EPYC).", "r²SCAN+SOC single point with density of states (11 atoms, 96 k-points, 768-point k-mesh for the density of states): 74 s on 16 vCPUs (AMD EPYC).", "r²SCAN+SOC single point with band energies (11 atoms, 96 k-points, bands at 15 k-points): 28 s on 16 vCPUs (AMD EPYC).", "Together these used 2.2 vCPU-hours."]}}